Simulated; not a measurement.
{"formula": "Ca2Zn3Ga4Ge", "space_group": "P-4m2", "property": "electric field gradients and quadrupole couplings", "method": {"name": "r²SCAN", "program": "dft", "known_error": "In our tests on 74 crystals, 83 quadrupole couplings of various elements lay typically 10% from the measured ones, and within 25% four times in five, though small ones can be far off."}, "notes": ["The gradients are for atoms at rest. Vzz is the tensor's principal value of largest size. A coupling is the size of eQVzz/h, for the isotope's tabulated quadrupole moment Q (Stone, IAEA, INDC(NDS)-0833, 2021). A site's number counts its element's sites in the structure's order."], "caution": "Some of these results are doubtful; see the notes after them.", "structure": {"cell": {"a": 4.161, "c": 10.999}, "sites": [["Ca", "2g", 0, 0.5, 0.257], ["Zn", "1a", 0, 0, 0], ["Zn", "2g", 0, 0.5, 0.6358], ["Ga", "1c", 0.5, 0.5, 0.5], ["Ga", "1d", 0, 0, 0.5], ["Ga", "2g", 0, 0.5, 0.8579], ["Ge", "1b", 0.5, 0.5, 0]], "relaxed_in": "r²SCAN", "starting_structure": "a calculated one from the Alexandria database"}, "values": {"sites": {"Ca": {"Vzz_1e21_V_per_m2": 1.12, "asymmetry": 0.66, "isotope": "43Ca", "quadrupole_coupling_size_MHz": 1.1, "highest_NQR_line_MHz": 0.225}, "Zn1": {"Vzz_1e21_V_per_m2": -4.96, "asymmetry": 0.0, "isotope": "67Zn", "quadrupole_coupling_size_MHz": 14.6, "highest_NQR_line_MHz": 4.39}, "Zn2": {"Vzz_1e21_V_per_m2": -2.08, "asymmetry": 0.41, "isotope": "67Zn", "quadrupole_coupling_size_MHz": 6.14, "highest_NQR_line_MHz": 1.79}, "Ga1": {"Vzz_1e21_V_per_m2": -5.96, "asymmetry": 0.0, "Vzz_axis": "along c", "isotope": "69Ga", "quadrupole_coupling_size_MHz": 24.7, "highest_NQR_line_MHz": 12.3}, "Ga2": {"Vzz_1e21_V_per_m2": -7.01, "asymmetry": 0.0, "Vzz_axis": "along c", "isotope": "69Ga", "quadrupole_coupling_size_MHz": 29.0, "highest_NQR_line_MHz": 14.5}, "Ga3": {"Vzz_1e21_V_per_m2": 5.54, "asymmetry": 0.74, "Vzz_axis": "at right angles to c", "isotope": "69Ga", "quadrupole_coupling_size_MHz": 22.9, "highest_NQR_line_MHz": 12.5}, "Ge": {"Vzz_1e21_V_per_m2": -5.89, "asymmetry": 0.0, "isotope": "73Ge", "quadrupole_coupling_size_MHz": 27.9, "highest_NQR_line_MHz": 4.65}}}, "ground_state": {"method": "r²SCAN", "program": "dft", "energy_above_hull_meV_per_atom": 52, "magnetic_order": "none"}, "notes_on_the_results": {"notes": ["By Löwdin's projections, Ga1's p orbital along the axis of Vzz holds 1.11 electrons, and the two across it 0.79 each on average; Ga2's p orbital along the axis of Vzz holds 1.12 electrons, and the two across it 0.79 each on average; Ga3's p orbital along the axis of Vzz holds 0.73 electrons, and the two across it 1.01 each on average. These counts move charge from anions to cations, so they compare only between sites with like neighbours, and to about 0.03 electron. In our tests such counts followed large changes of a gradient, but not always those of about 10%.", "At Ca, Zn1, Zn2 and Ge, a coarser mesh of k-points may change the gradient by up to a quarter, or by 0.04 × 10²¹ V/m² where it is small."]}, "run_times": {"this_property": ["r²SCAN single point with electric field gradients (10 atoms, 1,960 k-points): 25 s on 16 vCPUs (AMD EPYC).", "r²SCAN single point with electric field gradients (10 atoms, 968 k-points): 41 s on 4 vCPUs (AMD EPYC).", "r²SCAN single point (10 atoms, 432 k-points): 41 s on 4 vCPUs (AMD EPYC).", "Together these used 12 vCPU-minutes."]}}